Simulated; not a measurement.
{"property": "binding energies and charge levels of a defect pair", "host": "zinc-blende CdTe", "formula": "CdTe", "space_group": "F-43m", "defect": "In on a site of Cd next to a vacancy of Cd", "symbol": "In_Cd–v_Cd", "method": "The defects' values and the gaps are calculated by DFT, and not measured. The main ones are the hybrid HSE06's, with r²SCAN's beside them where those were obtained. The program is the DFT code, a plane-wave PAW code, at 420 eV, with one mean-value k-point in each supercell. In every functional the cell is held at r²SCAN's lattice, and the host's sites and the distances between them are r²SCAN's. At each charge r²SCAN relaxed many starts in the small cell (sites, bonds made or broken, spins and random moves), and the best of those in the main cell. HSE06 then relaxed the best few at the charges that might be stable, with further starts where a carrier might settle on one atom. Charged cells have Kumagai and Oba's correction (Phys. Rev. B 89, 195205), by our own code, with the static permittivity. Band edges are the perfect crystal's in the same functional, a hybrid's from a coarse mesh plus r²SCAN's change to a fine one, and they aren't shifted to the measured gap. As a check of the size, r²SCAN's lowest structures were relaxed again in the large cell. There is no spin–orbit coupling, dispersion term or vibrational energy. Each run's spin is collinear and fixed. Open shells with no net spin were tried only on dangling bonds in a covalent crystal, or where some moments had turned over by themselves. Holes on separate anions were mostly tried only with parallel spins, so their net spin is undecided.", "known_error": "Against 60 measured levels of pairs, most of them in Si and none a deep one in an oxide, this method's HSE06 missed by 0.09 eV on average and by at most 0.42, so close levels or spins may be in the wrong order, and 14 of the 60 came out metastable or at or beyond a band's edge. Against 18 measured binding energies HSE06 missed by 0.21 eV on average and by at most 0.74, nearly always binding too strongly. Other functionals' values weren't checked against measurements. Levels in wide-gap oxides and nitrides are probably less sure, since they move with the share of exact exchange. The large cell moved about 95% of r²SCAN's levels and bindings by 0.09 eV or less, though it tends to move a layered host's further. Searching 61 defects again, with three times the random moves, found a lower state in HSE06 for 5 of them, by 0.2 to 0.5 eV, and at 7 of 183 stable charges.", "definitions": "The two parts are nearest neighbours of their kinds of site, and an interstitial lies beside its partner or on an atom beside it. A binding energy is the separate parts' energy less the pair's, so it's positive where they attract. At a fixed charge the parts share it in the cheapest way that their counted states allow, which may leave a hole (h⁺) or an electron (e⁻) to the crystal. At a given Fermi level each has its own stable charge, and electrons come and go at that level. A neutral defect is the lowest of its neutral state and its charged ones with their carriers given to the crystal, at the band's edge or self-trapped. Each charge has the lowest sites, shape and spin that were found for it, so a level may join states on unlike sites. Levels are thermodynamic. Stable charges, structures and unlabelled values are HSE06's. A level at or just beyond an edge is of a localised state, and may lie inside the real gap, above all where HSE06's is too narrow. Another functional's values are for the same charges, from its own valence band, and may lie outside its own gap. They're left out where no such state was obtained in it, or its lowest isn't counted. A state isn't counted if a carrier has over 30% of its weight spread on the far half of the atoms, so shallow, hydrogen-like levels are missing, and such a donor or acceptor shows as charged across the gap. Nor is one in which the host breaks down at an extreme charge, by joining its anions with more holes than the parts bring or by further atoms leaving their sites, though most that have a milder charge's shape do count, as do most pairs with v_O at +2. Such states weren't searched in full. A state's energy is its cell's less the perfect cell's, with its electrons exchanged at the valence band's top and no reservoir for its atoms. Its nearest atoms are in Å from its middle. An atom's moment is the spin in its share of the cell, which can be a neighbour's dangling bond's. A small v is a vacancy.", "notes_with_values_in_HSE06_unless_they_name_another_method": ["Some of these results are doubtful; see the notes after them."], "band_gap_eV": {"HSE06": 1.51, "r2SCAN": 1.17}, "binding_energies": {"at_fixed_charge": [{"reaction": "In_Cd(+1) + v_Cd(0) → In_Cd–v_Cd(+1)", "binding_eV": {"HSE06": 0.21}}, {"reaction": "In_Cd(+1) + v_Cd(-2) → In_Cd–v_Cd(-1)", "binding_eV": {"HSE06": 0.65, "r2SCAN": 0.63, "r2SCAN_in_the_large_cell": 0.62}}], "by_fermi_level_in_HSE06": [{"fermi_level": "the valence band's top", "reaction": "In_Cd(+1) + v_Cd(0) → In_Cd–v_Cd(+1)", "doubt": "Undecided, since in HSE06 it would move by -0.4 eV with the rearranged states that aren't counted.", "binding_eV": {"HSE06": 0.21}}, {"fermi_level": "mid-gap", "reaction": "In_Cd(+1) + v_Cd(-2) → In_Cd–v_Cd(-1)", "binding_eV": {"HSE06": 0.65}}, {"fermi_level": "the conduction band's bottom", "reaction": "In_Cd(+1) + v_Cd(-2) → In_Cd–v_Cd(-1)", "binding_eV": {"HSE06": 0.65}}], "between_neutral_defects_in_HSE06": {"binding_eV": {"HSE06": 1.29}, "with_their_carriers_in_the_crystal": ["In_Cd(+1)"]}}, "stable_charges_in_HSE06": [1, -1], "charge_transition_levels": [{"transition": "(+1/-1)", "above_valence_band_eV": {"HSE06": 0.33}, "below_conduction_band_in_HSE06_eV": 1.19}], "levels_of_metastable_charges_between": [{"transition": "(+1/0)", "above_valence_band_eV": {"HSE06": 0.44}, "below_conduction_band_in_HSE06_eV": 1.08}, {"transition": "(0/-1)", "above_valence_band_eV": {"HSE06": 0.21}, "below_conduction_band_in_HSE06_eV": 1.3}], "parts_alone": {"In_Cd": {"stable_charges_in_HSE06": [1], "charge_transition_levels": []}, "v_Cd": {"stable_charges_in_HSE06": [0, -2], "charge_transition_levels": [{"transition": "(0/-2)", "above_valence_band_eV": {"HSE06": 0.54, "r2SCAN": 0.23, "r2SCAN_in_the_large_cell": 0.22}, "below_conduction_band_in_HSE06_eV": 0.97}], "levels_of_metastable_charges_between": [{"transition": "(0/-1)", "above_valence_band_eV": {"HSE06": 0.65, "r2SCAN": 0.14, "r2SCAN_in_the_large_cell": 0.12}, "below_conduction_band_in_HSE06_eV": 0.87}, {"transition": "(-1/-2)", "above_valence_band_eV": {"HSE06": 0.44, "r2SCAN": 0.32, "r2SCAN_in_the_large_cell": 0.32}, "below_conduction_band_in_HSE06_eV": 1.07}]}}, "states": [{"method": "HSE06", "charge": 1, "stable_for_fermi_levels_eV": [0.0, 0.33], "net_spin_μB": 0, "structure": "One In lies on a 4-fold site of Cd, with 4 Te at 2.77 to 2.85 Å. A 4-fold site of Cd is empty, 4.58 Å from the In. Of the host's other atoms, these have drawn together: Te–Te from 4.64 to 2.78 Å. Of the host's other atoms, these have drawn apart: Cd–Te from 2.84 to 4.29 Å and Cd–Te from 2.84 to 4.28 Å.", "energy_eV": {"HSE06": 10916.716}, "of_which_Kumagai_Oba_correction_eV": 0.031, "nearest_atoms": ["In -1.62 0.05 -1.62", "Te 0.65 -1.76 2.61", "Te 2.61 -1.76 0.64", "Te 3.11 1.47 3.11", "Te 0.07 1.45 0.07", "Te -3.30 1.58 -3.30", "Te -0.03 -1.69 -3.22", "Te -3.22 -1.69 -0.03", "Cd -1.98 0.36 5.25", "Cd 5.25 0.37 -1.98"], "next_state_found": {"method": "HSE06", "higher_by_eV": {"HSE06": 0.2}, "net_spin_μB": 0, "structure": "One In lies on a 4-fold site of Cd, with 4 Te at 2.79 to 2.87 Å. A 4-fold site of Cd is empty, 4.61 Å from the In. Of the host's other atoms, these have drawn together: Te–Te from 4.64 to 2.78 Å. Of the host's other atoms, these have drawn apart: Cd–Te from 2.84 to 4.37 Å and Cd–Te from 2.84 to 4.31 Å."}}, {"method": "HSE06", "charge": 0, "stable_for_fermi_levels_eV": null, "net_spin_μB": 1, "structure": "One In lies on a 4-fold site of Cd, with 4 Te at 2.77 to 2.84 Å. A 4-fold site of Cd is empty, 4.56 Å from the In. Its largest moments, in μB, are 0.65 on Te.", "energy_eV": {"HSE06": 10917.154}, "of_which_Kumagai_Oba_correction_eV": 0}, {"method": "HSE06", "charge": -1, "stable_for_fermi_levels_eV": [0.33, 1.51], "net_spin_μB": 0, "structure": "One In lies on a 4-fold site of Cd, with 4 Te at 2.77 to 2.84 Å. A 4-fold site of Cd is empty, 4.56 Å from the In.", "energy_eV": {"HSE06": 10917.367}, "of_which_Kumagai_Oba_correction_eV": 0.148, "nearest_atoms": ["In -1.61 -0.04 1.61", "Te 0.15 1.50 -3.09", "Te 3.10 1.51 -0.14", "Te 3.09 -1.45 -3.09", "Te 0.07 -1.44 -0.08", "Te -3.30 -1.59 3.30", "Te -3.26 1.66 0.04", "Te -0.04 1.66 3.26"]}], "search": {"charges_tried": [-3, -2, -1, 0, 1, 2, 3], "r2SCAN_relaxations_in_the_small_cell": 401, "r2SCAN_relaxations_in_the_main_cell": 36, "HSE06_relaxations": 14}, "host_crystal": {"lattice": "relaxed in r²SCAN", "primitive_cell_Å": ["3.2787 -3.2787 0.0000", "-3.2787 0.0000 -3.2787", "3.2787 3.2787 0.0000"], "atoms_Å": ["Cd 0.0000 0.0000 0.0000", "Te 1.6394 -1.6394 -1.6393"], "static_permittivity_in_r2SCAN_xx_yy_zz": [10.7, 10.7, 10.7], "supercells": {"small": {"atoms": 64, "nearest_image_Å": 13.1}, "main": {"atoms": 216, "nearest_image_Å": 19.7, "matrix": [[-3, -6, -3], [-3, 0, 3], [-3, 0, -3]], "k_point": [0.23, -0.23, -0.25]}, "large": {"atoms": 304, "nearest_image_Å": 24.1}}}, "notes_on_the_results": {"notes_with_values_in_HSE06_unless_they_name_another_method": ["In_Cd–v_Cd(+3) has a state in which atoms of the host have joined or left their sites to take the further holes, which isn't counted. It would lie under the less positive charges for a Fermi level below 0.04 eV.", "v_Cd(+2) has a state in which atoms of the host have joined or left their sites to take the further holes, which isn't counted. It would lie under the less positive charges for a Fermi level below 0.26 eV."]}, "run_times": ["search of many r²SCAN relaxations, four at a time, in the small cell, 12 runs (63 to 64 atoms): 2,354 to 7,051 s each on 16 vCPUs (AMD EPYC).", "r²SCAN relaxation, in the main cell, 37 runs: 7 to 44 s each on one H100.", "HSE06 band edges, in the primitive cell (2 atoms): 16 s on 32 vCPUs (AMD EPYC).", "r²SCAN band edges, in the primitive cell, 2 runs (2 atoms): 8 to 29 s each on 32 vCPUs (AMD EPYC).", "HSE06 relaxation, in the main cell, 15 runs: 29 to 163 s each on one H100.", "r²SCAN relaxation, in the large cell, 3 runs: 12 to 36 s each on one H100."]}